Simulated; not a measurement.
{"formula": "Ti3MoRu", "space_group": "Cmcm", "property": "magnetic ground state among collinear orders", "method": {"name": "r²SCAN", "program": "dft", "known_error": "On metals with no moment on V to Ni or in an f shell in our tests, it told rightly whether a magnet has a net moment or is an antiferromagnet in 4 of 7, gave moments to 7 of 18 that have no magnetic order, and made weak magnets' moments several times too large. Its competing phases and elements may have used any of our builds. Put on one zero, their energies agreed within 0.13 meV per atom in nine of ten, but about one magnetic run in fifty ended in another state."}, "notes": ["The moments are spins alone, and a site's is that within a sphere whose radius is about 0.4 of its atom's shortest bond.", "A label such as Ti1 counts that element's sites, in the structure's order.", "The polarisation is averaged over about 0.1 eV."], "caution": "Some of these results are doubtful; see the notes after them.", "structure": {"cell": {"a": 4.449, "b": 15.748, "c": 4.447}, "sites": [["Ti", "4c", 0, 0.0603, 0.25], ["Ti", "4c", 0, 0.2498, 0.25], ["Ti", "4c", 0, 0.4387, 0.25], ["Mo", "4c", 0, 0.8514, 0.25], ["Ru", "4c", 0, 0.6501, 0.25]], "relaxed_in": "r²SCAN", "starting_structure": "a calculated one from the Alexandria database"}, "values": {"magnetic_order": "ferromagnetic", "kind_of_order_is_decided_in_this_method": false, "net_moment_μB_per_formula_unit": 1.08, "magnetisation_T": 0.16, "site_moments_μB": {"Ti1": 0.35, "Ti2": 0.05, "Ti3": 0.41, "Mo": -0.06, "Ru": -0.06}, "spin_polarisation_at_fermi_level_percent": 25, "list_of_orders": [{"order": "parallel spins", "energy_meV_per_magnetic_atom": 0}, {"order": "spins opposed in all of the Ti1–Ti3 pairs at 5.96 Å", "energy_meV_per_magnetic_atom": 5.6}, {"order": "no moments", "energy_meV_per_magnetic_atom": 17.7}]}, "ground_state": {"method": "r²SCAN", "program": "dft", "energy_above_hull_meV_per_atom": 48}, "notes_on_the_results": {"notes": ["By their coarse meshes of k-points, the list's energies can be several meV off.", "The magnetic order is undecided, since the lowest states are too close to rank with confidence. One of them has opposed spins and no net moment, and the values are for another. DFT often gives a metal weak moments that the real one lacks, so this one's may not be real.", "This is the lowest state found from 21 collinear starts. The list's distances and energies, per magnetic atom, are from rougher runs with fewer k-points, on the structure relaxed from parallel spins. With the two compared states relaxed and with the full k-points, the best other state lies 3.8 meV per magnetic atom higher. The atoms that count as magnetic here are 2/3 of the Ti."]}}